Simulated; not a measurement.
{"formula": "IrVO5", "space_group": "C2/c", "property": "surface energy and work function", "of": {"face": "(0 0 1)", "terminations": ["O, with Ir at 0.33 Å beneath it as cut", "O, with VO at 0.59 Å beneath it as cut"]}, "method": {"name": "r²SCAN on a slab", "program": "dft", "known_error": "In our r²SCAN tests on four faces of Fe and Ni, work functions were 0.25 to 1.0 eV too low, and Fe's mean surface energy matched measurement; other magnets' are untested."}, "notes": ["The slab was started in the crystal's magnetic order, and no other was tried at the face.", "The surface stress is rough: in our test on one face of a metal, it went from 0.8 to 1.9 N/m with the mesh and the thickness.", "The cut breaks 6.9 Ir–O (1.84 to 1.96 Å) and 3.4 V–O (1.70 Å) bonds per nm², for the two new faces together.", "The slab's two sides differ, so its energy and stress are their means, and any pair of numbers is in the order of the terminations.", "The slab is bare and stoichiometric. A learned potential (PET-OMat) chose its cut and starting positions, from which r²SCAN relaxed it, with its middle held. A reconstruction may have been missed, and no other thickness was tried.", "The values leave out spin–orbit coupling.", "The remaining notes are on the crystal's structure and ground state.", "Without a U, r²SCAN can turn an insulating oxide or halide with moments into a metal.", "r²SCAN can give a metal moments that are too large, or that the real one lacks, and can choose the wrong order."], "caution": "Some of these results are doubtful; see the notes after them.", "structure": {"cell": {"a": 7.637, "b": 7.628, "c": 7.215, "beta": 119.27}, "sites": [["Ir", "4a", 0, 0, 0], ["V", "4e", 0, 0.3844, 0.25], ["O", "4e", 0, 0.9535, 0.25], ["O", "8f", 0.0161, 0.2506, 0.4469], ["O", "8f", 0.2065, 0.4809, 0.844]], "relaxed_in": "r²SCAN", "starting_structure": "a calculated one from the Alexandria database", "slab": {"atoms": 28, "thickness_A": 12.6, "surface_cell": {"a": 5.4, "b": 5.4, "gamma": 89.9}}}, "values": {"mean_surface_energy_J_per_m2": 1.11, "work_function_eV": null, "mean_tensile_surface_stress_averaged_over_directions_N_per_m": 0.5, "outer_atoms_move_out_from_slab_middle_A": [{"O": 0.85}, {"O": 0.84}]}, "ground_state": {"method": "r²SCAN", "program": "dft", "energy_above_hull_meV_per_atom": 65, "magnetic_order": "antiferromagnetic"}, "notes_on_the_results": {"notes": ["The crystal has next to no gap, but the slab has one of 0.24 eV, and its Fermi level is taken at the middle of that. So its levels are unreliable, and aren't given as values.", "Relaxing forms new V–O bonds of 1.81 Å in place of severed ones.", "It moves O atoms by up to 1.9 Å, so the values are of a face that has rearranged, and may no longer end as it was cut.", "Another cut of this face gives 1.06 J/m², as the mean of its two sides.", "Another cut of this face gives 1.08 J/m².", "The remaining notes are on the crystal's structure and ground state.", "Spin–orbit coupling takes the ground state's density of states at the Fermi level from 0.11 to 0.15 per eV per atom.", "The moments vanish in a run with spin–orbit coupling, so the magnetic order that is given may exist only without it."]}, "run_times": {"this_property": ["The learned potential PET-OMat, first guess at the structure, which DFT may not use (14 atoms): 13 s on 4 vCPUs (AMD EPYC).", "The learned potential PET-OMat, screening and relaxations of candidate slabs, 3 runs (at most 96 atoms): from 3.1 min (1 face) to 16 min (14 faces) on 16 vCPUs (AMD EPYC), summing to 23 min.", "r²SCAN relaxation in a fixed cell, 5 runs (spin-polarised, cell with vacuum): from 2.8 min (42 atoms, 35 k-points, 7 steps) to 10 min (56 atoms, 28 k-points, 14 steps) on 16 vCPUs (AMD EPYC), summing to 25 min.", "r²SCAN single point, 10 runs (spin-polarised): from 69 s (14 atoms, 1,144 k-points) to 5.5 min (56 atoms, 66 k-points, cell with vacuum) on 16 vCPUs (AMD EPYC), summing to 30 min.", "r²SCAN single point with band energies, 3 runs (spin-polarised, cell with vacuum): from 2.7 min (28 atoms, 121 k-points, bands at 38 k-points) to 5.2 min (42 atoms, 88 k-points, bands at 29 k-points) on 16 vCPUs (AMD EPYC), summing to 12 min.", "Together these used 24 vCPU-hours.", "These runs were for 5 cuts of its faces together."]}}